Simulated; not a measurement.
{"formula": "Ca2LaTaO6", "space_group": "C2/m", "property": "relaxed structure and formation energy", "method": {"name": "r²SCAN", "program": "dft", "known_error": "On oxides and halides in our tests, it missed measured formation enthalpies by 0.07 eV per atom and volumes by 1% on average. Its competing phases and elements may have used any of our builds. Put on one zero, their energies agreed within 0.13 meV per atom in nine of ten, but about one magnetic run in fifty ended in another state."}, "notes": ["A learned potential took the relaxation's first steps, and DFT finished it. No distortion of lower symmetry was looked for, except any that an order of spins or orbitals brings, so the crystal may be unstable against one.", "The values with spin–orbit coupling rest on a further run, with no atom moved. All the others leave it out.", "The hull is built from a list of measured and predicted phases of these elements, in the same method. Most of those were relaxed by a learned potential and then loosely by DFT, which in a few left the potential's cell as it was.", "In our tests the cohesive energies of 22 transition metals missed by 0.4 eV per atom on average, and a compound carries its elements' errors in proportion.", "A label such as O1 counts that element's sites, in the structure's order.", "In a wide-gap oxide of Ti, V, Nb, Ta, Mo or W, the gap in r²SCAN is typically 0 to 15% below the measured edge of absorption, by our tests."], "values": {"formation_energy_eV_per_atom": -3.339, "energy_above_hull_meV_per_atom": 107, "cohesive_energy_eV_per_atom": 6.65, "band_gap_eV": 3.94, "gap_is_direct": false, "least_direct_gap_eV": 4.15, "density_g_per_cm3": 5.76, "volume_Å3_per_atom": 14.29, "magnetic_order": "none", "formation_energy_with_spin_orbit_eV_per_atom": -3.338, "band_gap_with_spin_orbit_eV": 3.93, "least_direct_gap_with_spin_orbit_eV": 4.14, "dimensions_of_bonding": 3, "is_polar": false, "nearest_neighbours_Å": {"Ta–O": 1.99, "Ca–O": 2.34, "La–O": 2.36}, "neighbours": {"Ca": "7 O (5 at 2.34 to 2.40 and 2 at 3.13 Å) [3 more O at 3.43 to 3.50 Å]", "La": "6 O (4 at 2.36 and 2 at 2.47 Å) [LaO₆ octahedron, angles 83 to 97°]", "Ta": "6 O (4 at 1.99 and 2 at 2.02 Å) [TaO₆ octahedron]", "O1": "1 Ta at 2.02 Å, 3 Ca (1 at 2.34 and 2 at 3.13 Å) and 1 La at 2.47 Å", "O2": "1 Ta at 1.99 Å, 1 La at 2.36 Å and 2 Ca at 2.39 and 2.40 Å"}, "shortest_distances_of_other_pairs_Å": {"Ca–Ta": 3.34, "Ca–La": 3.47, "Ca–Ca": 3.84}, "lowest_mixture_of_other_formulas": [{"formula": "Ca4Ta2O9", "space_group": "P2_1/c", "share_of_atoms": 0.5, "formation_energy_eV_per_atom": -3.342, "structure_is_from": "the Materials Project"}, {"formula": "La3TaO7", "space_group": "Cmcm", "share_of_atoms": 0.367, "formation_energy_eV_per_atom": -3.646, "structure_is_from": "the Materials Project"}, {"formula": "CaO", "space_group": "Fm-3m", "share_of_atoms": 0.133, "formation_energy_eV_per_atom": -3.219, "structure_is_from": "the Materials Project"}], "energy_above_that_mixture_meV_per_atom": 98}, "structure": {"cell": {"a": 9.95, "b": 5.895, "c": 5.799, "beta": 122.85}, "sites": [["Ca", "4i", 0.2468, 0, 0.7098], ["La", "2a", 0, 0, 0], ["Ta", "2d", 0, 0.5, 0.5], ["O", "4i", 0.284, 0, 0.1438], ["O", "8j", 0.0795, 0.2648, 0.356]], "relaxed_in": "r²SCAN", "before_relaxation": {"source": "a calculated one from the Open Quantum Materials Database", "space_group": "C2/m", "cell": {"a": 9.931, "b": 5.888, "c": 5.786, "beta": 123.02}, "sites": [["Ca", "4i", 0.2475, 0, 0.7111], ["La", "2a", 0, 0, 0], ["Ta", "2d", 0, 0.5, 0.5], ["O", "4i", 0.2818, 0, 0.1397], ["O", "8j", 0.0798, 0.2638, 0.3551]]}}, "notes_on_the_results": {"notes": ["Through its 7 O, Ca shares edges with 4 Ca, 3 La and 3 Ta, and corners with 2 Ca, 1 La and 1 Ta. Through its 6 O, La shares edges with 6 Ca, and corners with 2 Ca and 6 Ta. Through its 6 O, Ta shares edges with 6 Ca, and corners with 2 Ca and 6 La.", "The formation energy is relative to fcc Ca, double hcp La, bcc Ta and O₂ molecules.", "The crystal lies 107 meV per atom above another structure of this formula, one from the Materials Project in space group Pc. That structure has a formation energy of −3.447 eV per atom and 13.6 Å³ per atom, and is listed with 20 atoms in its primitive cell. On its own mesh of k-points, that structure's gap is 4.6 eV in r²SCAN.", "No moments survive from a start with parallel spins.", "The band gap is indirect, from a point near k = (0.19, 0, −0.52) to Γ. The least direct gap lies at Γ. Here k is in the reciprocal axes of the conventional cell."]}, "run_times": {"relaxation_and_ground_state": ["The learned potential PET-MAD, first guess at the structure, which DFT may not use (10 atoms): 13 s on 4 vCPUs (Intel Xeon).", "r²SCAN single point, 3 runs (10 atoms): from 8 s (48 k-points) to 16 s (294 k-points) on 4 vCPUs (Intel Xeon), summing to 36 s.", "r²SCAN relaxation (10 atoms, 4×4×4 k-mesh, 5 steps): 13 s on 4 vCPUs (Intel Xeon).", "r²SCAN single point with band energies, 2 runs (10 atoms, 4×4×4 k-mesh): 10 s (bands at 22 k-points) and 21 s (bands at 134 k-points) on 4 vCPUs (Intel Xeon).", "r²SCAN+SOC single point with band energies (10 atoms, 48 k-points, bands at 13 k-points): 10 s on 16 vCPUs (Intel Xeon).", "Together these used 8.9 vCPU-minutes."]}}